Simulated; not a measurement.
{"formula": "Ba3RuN3", "space_group": "Cmcm", "property": "Bader charges", "method": {"name": "r²SCAN, with Bader's analysis of the density", "program": "our DFT code", "known_error": "In our tests on over 100 crystals, our DFT code's and VASP's mean charges of an element differed by 0.01 e in the median, and by about 0.3 e at most, in perchlorates, where our DFT code's match a calculation with all the electrons."}, "notes": ["Sites are numbered by element in the order of the structure's list, and are given only where an element's atoms differ by 0.05 e or more.", "A Bader charge is not an oxidation state: in a salt it's usually smaller, and in an alloy it also counts how the atoms share the space.", "Our own script averages the atoms' charges, and gives any maximum of the density on a bond between two like atoms of a non-metal or metalloid to those atoms.", "Electrons between the atoms, as in an electride, count as an atom's unless the density has a maximum there.", "The remaining notes are on the crystal's structure and ground state.", "r²SCAN can give a metal moments that are too large, or that the real one lacks, and can choose the wrong order."], "caution": "The crystal's structure or ground state is in some doubt; see the notes after the results.", "values": {"mean_charges_e": {"Ba": 1.28, "Ru": 0.57, "N": -1.47}, "charges_of_unlike_sites_e": {"N1": -1.53, "N2": -1.45}, "mean_basin_volumes_Å3": {"Ba": 25.8, "Ru": 21.1, "N": 16.9}}, "structure": {"cell": {"a": 9.131, "b": 11.232, "c": 5.814}, "sites": [["Ba", "4c", 0, 0.1086, 0.25], ["Ba", "8g", 0.2015, 0.381, 0.25], ["Ru", "4c", 0, 0.7002, 0.25], ["N", "4c", 0, 0.8728, 0.25], ["N", "8g", 0.1848, 0.6334, 0.25]], "relaxed_in": "r²SCAN", "starting_structure": "a calculated one from the Alexandria database"}, "ground_state": {"method": "r²SCAN", "program": "our DFT code", "energy_above_hull_meV_per_atom": 45, "magnetic_order": "antiferromagnetic"}, "notes_on_the_results": {"notes": ["The remaining notes are on the crystal's structure and ground state.", "The crystal lies 45 meV per atom above another structure of this formula, one from the Materials Project in space group P6_3/m.", "The ground state's bands, in r²SCAN, touch or overlap only slightly, and that functional can close a real gap.", "The ground state leaves out spin–orbit coupling, which is strong on Ru, and can change or remove the moments, and with them the order and any gap."]}, "run_times": {"this_property": ["Our DFT code, r²SCAN single point with Bader charges (14 atoms, 288 k-points, spin-polarised): 86 s on 16 vCPUs (Intel Xeon)."]}}